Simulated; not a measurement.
{"formula": "Sc2MnSi2", "space_group": "P4/mbm", "property": "orbital make-up of the electronic states", "method": {"name": "r²SCAN, with Löwdin's projections of the states", "program": "our DFT code", "known_error": "In our tests on 61 crystals, our DFT code and VASP agreed within 0.05 eV on a centre and 1 point on a share nine times in ten, but another choice of orbitals often changes a share by 10 to 60% of itself, and typically moves a centre by 0.1 eV, or by 0.3 for an early metal's d and 0.7 for a metal's p."}, "notes": ["Our DFT code projects the states on free atoms' orbitals, made orthogonal by Löwdin's method, and our own script averages over energy, so counts and shares are approximate.", "A shell's centre is the mean energy of the middle 80% of its filled states, over all its element's atoms, and its marks are the means around their 10% and 90% points. Its count includes its share of the bonds, so a formally empty shell has one too.", "Energies are from the Fermi level, and states are counted down to −12 eV, or −17 for Sc 3d and Si 3p. A shell may have gaps between its marks, so its centre is a mean and needn't be a level. Weight in a distant band can pull a mark far out, and the centre too.", "Densities of states are of both spins, and are converged to about 5%, except beside narrow peaks and in dips. Those at the Fermi level are averaged over about 0.1 eV, so beside a steep edge they take in its tail.", "The rest of the states lies in shells that aren't named, such as most elements' outer s, or in no orbital, as between the atoms. Most metals' empty p shells aren't projected on, so their neighbours' counts and shares take in part of that weight.", "The d shell of Sc is wide enough to take in part of the neighbours' states, so its weight in the filled states and at the Fermi level can be too high.", "The remaining notes are on the crystal's structure and ground state.", "r²SCAN can give a metal moments that are too large, or that the real one lacks, and can choose the wrong order."], "caution": "The crystal's structure or ground state is in some doubt; see the notes after the results.", "structure": {"cell": {"a": 6.504, "c": 4.058}, "sites": [["Sc", "4g", 0.1718, 0.6718, 0], ["Mn", "2b", 0, 0, 0.5], ["Si", "4h", 0.3678, 0.8678, 0.5]], "relaxed_in": "r²SCAN", "starting_structure": "a calculated one from the Alexandria database"}, "values": {"filled_shells": {"Sc 3d": {"electrons_per_atom": 2.0, "centre_eV": -1.96, "lower_mark_eV": -5.9, "upper_mark_eV": -0.3}, "Mn 3d": {"electrons_per_atom": 5.6, "centre_eV": -2.85, "lower_mark_eV": -4.0, "upper_mark_eV": -0.9}, "Si 3p": {"electrons_per_atom": 3.3, "centre_eV": -3.07, "lower_mark_eV": -6.0, "upper_mark_eV": -1.2}}, "states_at_the_fermi_level_per_eV_per_atom": 0.42, "mean_states_per_eV_per_atom_in_ranges_from_the_fermi_level": {"−1.5 to 0 eV": 0.5, "−0.3 to 0 eV": 0.49, "0 to 0.3 eV": 0.4, "0 to 1.5 eV": 0.58}, "shares_at_the_fermi_level_percent": {"Sc 3d": 56, "Mn 3d": 18, "Si 3p": 14, "the rest": 13}, "states_at_the_fermi_level_per_eV_per_atom_of_its_element": {"Sc 3d": 0.58, "Mn 3d": 0.37, "Si 3p": 0.15}}, "ground_state": {"method": "r²SCAN", "program": "our DFT code", "energy_above_hull_meV_per_atom": 21, "magnetic_order": "antiferromagnetic"}, "notes_on_the_results": {"notes": ["Within 1.5 eV of the Fermi level the density of states, per eV and atom and averaged over about 0.1 eV, is highest (1.09) at +0.55 eV. It stays above half of that from +0.33 to +0.78 eV. Within 1.5 eV of the Fermi level it is lowest (0.31) at −1.35 eV.", "The remaining notes are on the crystal's structure and ground state.", "Another structure of this formula, one built by analogy with a form of Sc₂FeSi₂, in space group C2/m, lies 20 meV per atom below the crystal."]}, "run_times": {"this_property": ["Our DFT code, r²SCAN single point with density of states (10 atoms, 324 k-points, 1,600-point k-mesh for the density of states, spin-polarised): 46 s on 16 vCPUs (Intel Xeon)."]}}